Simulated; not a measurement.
{"formula": "Co2TiSn", "space_group": "Fm-3m", "property": "relaxed structure and ground state", "method": {"name": "RPBE", "program": "dft", "in_general": "The crystal is relaxed with density functional theory in a plane-wave PAW code, using RPBE, a GGA functional, with spin. DFT starts from a learned potential's guess (PET-MAD or PET-OMat) where that lies near the starting structure, and from the starting structure too where the guess goes far. A few collinear magnetic orders are tried wherever a moment survives, and the relaxation keeps the starting symmetry unless such an order lowers it. All this is at 0 K, for perfectly ordered crystals, without zero-point energy, spin–orbit coupling, a Hubbard U or long-range dispersion forces."}, "structure": {"cell": {"a": 6.142}, "sites": [["Co", "8c", 0.25, 0.25, 0.25], ["Ti", "4a", 0, 0, 0], ["Sn", "4b", 0.5, 0.5, 0.5]], "relaxed_in": "RPBE", "starting_structure": "a measured one from the Crystallography Open Database", "before_relaxation": {"space_group": "Fm-3m", "cell": {"a": 6.076}, "sites": [["Co", "8c", 0.25, 0.25, 0.25], ["Ti", "4a", 0, 0, 0], ["Sn", "4b", 0.5, 0.5, 0.5]]}}, "values": {"volume_Å3_per_atom": 14.48, "density_g_per_cm3": 8.15, "formation_energy_eV_per_atom": -0.335, "band_gap_eV": 0.0, "magnetic_order": "ferromagnetic", "net_spin_moment_μB_per_formula_unit": 2.0, "largest_atomic_spin_moment_μB": 1.1}, "measured": ["Measured at an unlisted temperature: a = 6.076 Å (Journal of Magnetism and Magnetic Materials 30, 374, 1983; COD 1525529). The relaxed volume is 3.3% larger."], "notes_on_the_results": {"notes": ["Relaxed Co₂TiSn: space group Fm-3m, 4 atoms in the primitive cell, 14.48 Å³ per atom, 8.15 g/cm³", "Neighbours: Co has 4 Ti at 2.66 Å, 4 Sn at 2.66 Å and 6 Co at 3.07 Å. Ti has 8 Co at 2.66 Å and 6 Sn at 3.07 Å. Sn has 8 Co at 2.66 Å and 6 Ti at 3.07 Å.", "Formation energy: −0.335 eV per atom, from ferromagnetic hcp Co (space group P6_3/mmc), hcp Ti (space group P6_3/mmc) and grey Sn (space group Fd-3m).", "Magnetism: ferromagnetic, with a net moment of 2.00 μB per formula unit (μ₀M = 0.402 T). The moments within atomic spheres, whose radii are about 0.4 of each atom's shortest bond and so grow with it, are Co 1.10, Ti −0.09 μB.", "This is the lowest state found from eight collinear starts. On the structure relaxed from parallel spins, rougher runs with fewer k-points give the states these energies in meV per Co, by the share of Co–Co pairs that are opposed: parallel, 0; 1/6 at 3.07 Å, +44; half at 3.07 Å, +80; 1/3 at 3.07 Å, +82. With each relaxed and with the full k-points, the best other state of short period lies 74 meV per Co higher. An order that turns over less often, as with two layers up and two down, or unevenly, as with one spin in four, lies closer to parallel spins, at +44 meV per Co in the rougher runs, but isn't counted as the best other state. The list leaves out further states, from +101 up.", "Band gap (RPBE): none, so it is a metal. Its electrons could fill whole bands, but these overlap the next by at least 0.75 eV. The density of states at the Fermi level, averaged over about 0.1 eV, is 0.26 per eV per atom. Its spin polarisation is 100%, in favour of the majority spin. It is a half-metal: the minority spin has a gap of 0.56 eV, with the Fermi level 0.21 eV above the gap's lower edge."]}, "run_times": {"this_calculation": ["RPBE single point, 9 runs: from 3 s (4 atoms, 6×6×6 k-mesh, spin-polarised) to 11 s (8 atoms, 720 k-points, spin-polarised) on 4 vCPUs (AMD EPYC), summing to 51 s.", "RPBE relaxation, 3 runs (spin-polarised): from 5 s (4 atoms, 9×9×9 k-mesh, 5 steps) to 15 s (8 atoms, 360 k-points, 7 steps) on 4 vCPUs (AMD EPYC), summing to 27 s.", "RPBE single point, 2 runs (4 atoms, 8×8×8 k-mesh, spin-polarised, light settings): 4 to 10 s each on 4 vCPUs (AMD EPYC).", "RPBE single point with band energies, 2 runs (4 atoms, 15×15×15 k-mesh, spin-polarised): 6 s (bands at 11 k-points) and 8 s (bands at 132 k-points) on 4 vCPUs (AMD EPYC).", "Together these used 7.1 vCPU-minutes."]}}